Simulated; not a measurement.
{"material": "amorphous SiO₂/largely crystalline HfO₂ with an oxide layer of 50% Ag and 50% Y, at 10.9×10¹⁴ cations/cm²", "family": "thinner and thicker dipole layers between amorphous silica and largely crystalline hafnia", "design": {"dopant": "Ag", "codopant": "Y", "share": 50, "cations": 12}, "added_cations_1e14_per_cm2": {"Ag": 5.44, "Y": 5.44}, "method": "Learned potentials made this structure. NEP89 quenched the two films, and PET-MAD relaxed them, and then, with every mass set to 25 u, melted the middle of the stack at 5000 K, held it at 3200 K for 4.5 ps, cooled it to 1400 K in 9 ps and then to 100 K, and relaxed it. r²SCAN at 500 eV (PAW, Γ point, dipole correction) then relaxed it for up to 12 steps, towards 0.12 eV/Å. Atoms tagged 0 stayed where the potentials put them, and those tagged 2 moved as one body. The undoped stacks' and crystalline oxides' values were calculated beforehand in the DFT code, with the same PAW files. A threshold shift is the vacuum step of a blank, which is the same stack with a layer of HfO₂, less this stack's. The blank's layer has as many cations as this one. What HSE06 adds to the blank is taken from a blank with eight. No cell was tested for whether bonds still join the silica to the hafnia.", "check_against_measurements": "At this dose the method failed its check. With La, Al and Y, mean shifts from the blank were 0.37 V off, where predicting no shift gives 0.29, though the three came out in the measured order. From the stack with no layer, which wasn't the check's zero, they were 0.20 V off. The measured values were interpolated or scaled from other doses, and the other elements and quantities are unchecked at this one. No measured shift was compared for Ag. Measured with Y alone, in other stacks: −0.14 V for 0.1 nm of its oxide, and −0.22 V for 0.7 nm (Zheng et al., IEEE Transactions on Electron Devices, 2022).", "limits": "There is no silicon channel, gate metal or fixed charge, and the layer was put at the interface by hand. The potentials have no explicit long-range electrostatics. PET-MAD's energies favour large dipoles more than r²SCAN's do, so it probably exaggerates differences between layers. The slab's free faces can set its gap. The melt's height is fixed by an assumed volume for each oxide, which the added thickness mostly repeats.", "note": "This is one small glass. Its step scatters from glass to glass by 0.6 to 1.2 V, depending on the layer, so only the mean of many is a prediction. A state's shares are as the DFT code divides it among the atoms, and another division would give other shares.", "zero_of_the_shifts": "The blank only adds HfO₂ to HfO₂, which should shift nothing, yet its vacuum step lies 0.41 ± 0.05 V from that of the stack with no layer, for an unknown cause. So the zero of these shifts is unsure by about that much, and those from the blank were mostly more negative than the measured ones.", "threshold_shift_of_all_cells_V": {"mean": -1.019, "standard_error": 0.088, "cells": 117, "mean_from_the_stack_with_no_layer": -0.579}, "r2SCAN": {"vacuum_step_hafnia_less_silica_eV": -0.781, "slab_gap_eV": 2.527, "highest_filled_state_shares": {"Si": 0.01, "O": 0.44, "Hf": 0.01, "Y": 0.02, "Ag": 0.52}, "lowest_empty_state_shares": {"Si": 0.02, "O": 0.4, "Hf": 0.04, "Y": 0.02, "Ag": 0.52}, "threshold_shift_V": -0.944, "largest_force_left_eV_per_angstrom": 0.089, "dopants": {"Ag": {"effective_coordination_number": 2.74, "oxygen_bond_angstrom": 2.277, "share_of_its_oxygens_on_Si": 0.53, "share_of_its_oxygens_on_Hf": 0.47}, "Y": {"effective_coordination_number": 5.46, "oxygen_bond_angstrom": 2.255, "share_of_its_oxygens_on_Si": 0.59, "share_of_its_oxygens_on_Hf": 0.52}}, "Si_O_Si_bridges": 38, "oxygens_on_one_Si": 20, "O_O_bonds": 0}, "structure_from_the_learned_potentials": {"cell_angstrom": [10.5, 10.5, 30.0], "elements": "Si Si O O O O Si Si O Si Si Si O O Si O O O O O Si Si Si O Si Si O O Si Si O Si O O O O O Si Si O O O O O O O O O O O Si O Si O O O Si O O O Si O O O O O O O O Si Si O O O O O O O O Hf Hf O Hf Hf O O Hf O O Hf Hf O O O Hf O O O O O O O Hf O O Hf Hf Hf Hf O O Hf Hf O O O Hf Hf O O O O O O Hf O O Hf Hf O O O O Hf O O Hf O O O Hf O Hf O Y O O O O O Ag Y Ag Y Ag O Y O O Ag Ag O O O Y O Y Ag", "tags": "010100010111011111010101011000001110111100011011101101011010000110011010122222112222222112211212121211111112222112212221112122121212211111221111111111111111111111111111", "positions_angstrom": [[0.085, 1.847, 6.303], [1.113, 8.263, 9.409], [5.733, 1.923, 8.966], [2.587, 0.885, 11.068], [9.48, 2.924, 5.672], [9.494, 8.159, 6.243], [8.336, 3.964, 6.299], [1.808, 10.153, 11.848], [6.788, 7.422, 6.014], [2.828, 2.486, 11.119], [6.877, 1.421, 9.997], [4.33, 1.966, 13.51], [6.843, 3.628, 5.724], [8.045, 7.388, 18.706], [6.95, 8.075, 17.653], [3.744, 7.678, 16.029], [5.698, 8.683, 12.071], [0.262, 0.031, 12.169], [8.656, 5.58, 6.195], [8.934, 7.046, 13.114], [0.212, 9.227, 6.594], [10.367, 3.359, 11.676], [4.4, 2.756, 8.571], [9.753, 2.435, 12.838], [8.275, 7.118, 6.675], [8.646, 7.22, 9.814], [1.77, 8.965, 10.708], [4.267, 8.167, 5.232], [3.259, 9.254, 5.982], [3.869, 7.798, 8.35], [1.657, 8.867, 5.871], [5.261, 3.991, 5.985], [5.592, 9.336, 14.639], [8.354, 5.902, 10.714], [7.486, 9.48, 17.134], [4.216, 2.88, 5.36], [7.713, 4.679, 13.058], [6.128, 8.847, 10.484], [8.73, 5.643, 12.299], [3.45, 3.175, 9.8], [1.594, 2.156, 5.754], [10.28, 0.24, 6.107], [2.362, 7.375, 8.778], [5.003, 8.077, 9.564], [2.388, 9.879, 13.342], [8.092, 7.309, 8.295], [8.332, 1.495, 9.238], [3.823, 2.9, 12.304], [6.935, 2.207, 11.37], [3.715, 9.208, 7.553], [5.946, 9.896, 13.203], [7.716, 8.338, 10.55], [5.203, 6.975, 5.911], [10.241, 4.934, 12.232], [8.313, 3.641, 7.88], [2.692, 0.542, 18.955], [1.678, 1.003, 17.704], [0.012, 2.103, 7.905], [10.261, 7.469, 9.923], [4.516, 6.73, 7.351], [3.172, 1.799, 6.031], [5.078, 5.465, 5.286], [3.427, 1.845, 7.642], [1.456, 3.19, 11.56], [9.819, 3.413, 10.15], [3.462, 0.288, 5.475], [4.916, 3.97, 7.598], [4.909, 0.602, 12.873], [6.341, 10.377, 10.138], [9.313, 2.744, 8.773], [4.911, 6.562, 16.196], [0.502, 9.185, 8.213], [0.329, 1.036, 18.593], [4.277, 4.283, 22.955], [1.8, 2.528, 24.713], [4.609, 6.033, 24.767], [9.859, 2.526, 24.768], [1.8, 6.03, 24.714], [2.337, 2.508, 17.484], [9.569, 5.966, 19.104], [3.166, 9.53, 23.24], [7.049, 9.531, 24.712], [5.754, 7.779, 24.342], [0.503, 4.275, 24.343], [4.277, 0.781, 22.956], [1.749, 7.78, 22.754], [0.502, 7.776, 24.341], [5.742, 8.105, 18.778], [5.205, 3.947, 19.838], [0.505, 0.776, 24.343], [8.417, 9.529, 23.24], [0.379, 5.997, 20.702], [2.892, 5.964, 21.128], [9.529, 0.777, 22.955], [3.946, 2.565, 19.109], [6.999, 7.776, 22.754], [0.106, 2.586, 15.868], [1.8, 9.528, 24.713], [0.308, 2.433, 20.923], [7.051, 6.032, 24.714], [8.112, 4.366, 19.071], [2.929, 9.603, 21.079], [6.924, 4.466, 20.662], [5.056, 1.044, 19.87], [4.743, 10.21, 17.38], [1.482, 7.801, 20.534], [0.842, 4.003, 16.913], [3.166, 6.032, 23.24], [5.752, 0.779, 24.342], [4.608, 9.529, 24.767], [7.047, 2.528, 24.712], [4.262, 9.574, 19.366], [4.144, 5.923, 19.478], [9.86, 6.027, 24.765], [1.749, 4.279, 22.757], [0.415, 9.469, 20.672], [8.416, 2.526, 23.241], [8.416, 6.027, 23.24], [4.606, 2.532, 24.768], [8.129, 9.544, 21.075], [2.88, 2.512, 20.99], [5.639, 9.376, 20.864], [9.527, 4.275, 22.956], [7.811, 2.522, 21.096], [3.166, 2.531, 23.24], [6.999, 0.778, 22.756], [0.227, 4.134, 18.924], [5.751, 4.28, 24.344], [6.832, 0.602, 20.712], [6.996, 4.281, 22.757], [9.739, 5.389, 16.976], [1.749, 0.781, 22.755], [9.527, 7.778, 22.953], [7.007, 7.846, 20.604], [8.253, 6.114, 21.038], [3.146, 7.775, 19.241], [6.515, 0.84, 17.158], [2.795, 4.408, 19.098], [4.278, 7.781, 22.953], [9.859, 9.527, 24.767], [1.395, 0.652, 20.689], [7.448, 10.485, 13.091], [1.485, 4.196, 20.664], [5.731, 6.225, 20.692], [4.172, 3.684, 15.875], [4.999, 5.534, 14.965], [6.453, 7.118, 16.448], [4.549, 5.596, 17.475], [9.966, 9.81, 14.794], [0.388, 7.486, 18.648], [8.221, 3.684, 16.52], [9.198, 9.252, 12.948], [9.239, 6.427, 15.203], [7.527, 2.425, 13.405], [10.017, 8.918, 16.831], [7.576, 1.073, 18.859], [9.278, 2.438, 19.355], [5.138, 2.454, 17.437], [5.464, 2.819, 14.26], [1.829, 7.233, 17.023], [1.085, 5.023, 13.963], [2.191, 4.815, 15.742], [7.486, 1.81, 15.759], [3.186, 1.728, 14.652], [0.725, 0.991, 14.416], [1.72, 0.073, 16.411], [3.62, 9.75, 15.382], [6.041, 6.47, 13.249]]}, "structure_after_r2SCAN": {"cell_angstrom": [10.5, 10.5, 30.0], "elements": "Si Si O O O O Si Si O Si Si Si O O Si O O O O O Si Si Si O Si Si O O Si Si O Si O O O O O Si Si O O O O O O O O O O O Si O Si O O O Si O O O Si O O O O O O O O Si Si O O O O O O O O Hf Hf O Hf Hf O O Hf O O Hf Hf O O O Hf O O O O O O O Hf O O Hf Hf Hf Hf O O Hf Hf O O O Hf Hf O O O O O O Hf O O Hf Hf O O O O Hf O O Hf O O O Hf O Hf O Y O O O O O Ag Y Ag Y Ag O Y O O Ag Ag O O O Y O Y Ag", "tags": "010100010111011111010101011000001110111100011011101101011010000110011010122222112222222112211212121211111112222112212221112122121212211111221111111111111111111111111111", "positions_angstrom": [[0.085, 1.847, 6.303], [1.112, 8.263, 9.39], [5.733, 1.923, 8.966], [2.499, 1.024, 10.967], [9.48, 2.924, 5.672], [9.494, 8.159, 6.243], [8.336, 3.964, 6.299], [1.757, 10.245, 11.702], [6.788, 7.422, 6.014], [2.798, 2.614, 11.038], [6.882, 1.45, 9.995], [4.299, 1.951, 13.3], [6.843, 3.628, 5.724], [7.893, 7.3, 18.353], [6.828, 8.014, 17.304], [3.694, 7.635, 15.595], [5.74, 8.735, 12.127], [0.204, 0.11, 11.968], [8.656, 5.58, 6.195], [8.89, 7.144, 12.968], [0.212, 9.227, 6.594], [10.382, 3.472, 11.618], [4.4, 2.756, 8.571], [9.786, 2.522, 12.757], [8.275, 7.118, 6.675], [8.637, 7.237, 9.803], [1.804, 9.027, 10.618], [4.267, 8.167, 5.232], [3.259, 9.254, 5.982], [3.869, 7.798, 8.35], [1.657, 8.867, 5.871], [5.261, 3.991, 5.985], [5.615, 9.943, 14.674], [8.294, 5.906, 10.644], [7.415, 9.402, 16.801], [4.216, 2.88, 5.36], [7.69, 4.761, 13.02], [6.121, 8.875, 10.502], [8.689, 5.71, 12.23], [3.41, 3.284, 9.713], [1.594, 2.156, 5.754], [10.28, 0.24, 6.107], [2.362, 7.375, 8.778], [4.99, 8.099, 9.59], [2.32, 9.902, 13.173], [8.092, 7.309, 8.295], [8.346, 1.491, 9.248], [3.865, 2.999, 12.165], [6.926, 2.307, 11.316], [3.715, 9.208, 7.553], [5.945, 10.097, 13.111], [7.71, 8.362, 10.542], [5.203, 6.975, 5.911], [10.206, 5.041, 12.144], [8.313, 3.641, 7.88], [2.497, 0.444, 18.654], [1.53, 0.952, 17.404], [0.012, 2.103, 7.905], [10.254, 7.496, 9.942], [4.516, 6.73, 7.351], [3.172, 1.799, 6.031], [5.078, 5.465, 5.286], [3.427, 1.845, 7.642], [1.475, 3.369, 11.525], [9.841, 3.474, 10.098], [3.462, 0.288, 5.475], [4.916, 3.97, 7.598], [4.816, 0.614, 12.543], [6.354, 10.399, 10.15], [9.313, 2.744, 8.773], [4.818, 6.492, 15.837], [0.502, 9.185, 8.213], [0.151, 0.973, 18.231], [4.078, 4.21, 22.594], [1.602, 2.454, 24.351], [4.411, 5.959, 24.405], [9.661, 2.452, 24.406], [1.602, 5.957, 24.352], [2.249, 2.42, 17.192], [9.419, 5.921, 18.797], [2.968, 9.456, 22.878], [6.851, 9.458, 24.35], [5.556, 7.705, 23.98], [0.304, 4.202, 23.981], [4.078, 0.707, 22.594], [1.551, 7.707, 22.393], [0.304, 7.703, 23.98], [5.612, 8.069, 18.407], [4.991, 3.894, 19.505], [0.307, 0.702, 23.981], [8.219, 9.455, 22.878], [0.218, 5.95, 20.38], [2.724, 5.876, 20.769], [9.331, 0.704, 22.593], [3.805, 2.457, 18.786], [6.801, 7.703, 22.393], [0.057, 2.621, 15.675], [1.602, 9.455, 24.351], [0.091, 2.342, 20.564], [6.852, 5.958, 24.353], [7.913, 4.318, 18.69], [2.726, 9.498, 20.734], [6.738, 4.399, 20.293], [4.826, 0.972, 19.643], [4.546, 10.165, 17.135], [1.319, 7.754, 20.183], [0.808, 4.013, 16.732], [2.967, 5.959, 22.878], [5.554, 0.705, 23.981], [4.41, 9.456, 24.405], [6.849, 2.455, 24.35], [4.09, 9.491, 19.047], [3.96, 5.843, 19.128], [9.662, 5.953, 24.403], [1.551, 4.206, 22.395], [0.217, 9.402, 20.331], [8.218, 2.453, 22.879], [8.218, 5.954, 22.878], [4.408, 2.459, 24.406], [7.946, 9.469, 20.711], [2.678, 2.472, 20.631], [5.464, 9.284, 20.523], [9.328, 4.201, 22.594], [7.621, 2.45, 20.715], [2.968, 2.458, 22.878], [6.801, 0.705, 22.394], [0.008, 4.058, 18.655], [5.553, 4.207, 23.982], [6.645, 0.528, 20.342], [6.798, 4.207, 22.395], [9.708, 5.394, 16.709], [1.551, 0.708, 22.393], [9.329, 7.704, 22.591], [6.836, 7.778, 20.24], [8.075, 6.031, 20.682], [2.982, 7.694, 18.864], [6.38, 0.706, 16.672], [2.565, 4.367, 18.678], [4.08, 7.708, 22.592], [9.661, 9.453, 24.405], [1.179, 0.583, 20.348], [7.445, 10.628, 12.926], [1.296, 4.116, 20.316], [5.561, 6.162, 20.31], [4.082, 3.624, 15.633], [4.904, 5.431, 14.632], [6.345, 7.098, 16.053], [4.476, 5.567, 17.142], [9.879, 9.873, 14.578], [0.243, 7.446, 18.325], [8.04, 3.768, 16.314], [9.14, 9.325, 12.729], [9.303, 6.587, 15.034], [7.561, 2.523, 13.342], [9.957, 8.916, 16.592], [7.321, 0.981, 18.472], [9.052, 2.34, 18.951], [5.04, 2.351, 17.14], [5.455, 2.672, 14.141], [1.697, 7.164, 16.616], [1.098, 5.221, 13.818], [2.163, 4.863, 15.58], [7.55, 1.82, 15.542], [3.091, 1.75, 14.379], [0.643, 1.064, 14.212], [1.609, 0.037, 16.106], [3.479, 9.74, 15.166], [5.94, 6.458, 12.983]]}, "run_times": ["melt and quench of 2 cells with the learned potential PET-MAD, 64 runs (168 atoms): 2,908 to 5,626 s each on 4 vCPUs (AMD EPYC, Intel Xeon).", "r²SCAN relaxation, 120 runs (168 atoms): 112 to 866 s each on 16 vCPUs (AMD EPYC, Intel Xeon).", "HSE06 single point, 4 runs (168 atoms): 666 to 1,757 s each on 16 vCPUs (AMD EPYC, Intel Xeon)."]}